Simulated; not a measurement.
{"formula": "Rb5SbO4Br2", "space_group": "Amm2", "property": "relaxed structure and formation energy", "method": {"name": "r²SCAN+rVV10", "program": "dft"}, "notes": ["A learned potential took the relaxation's first steps, and DFT finished it. No distortion of lower symmetry was looked for, except any that an order of spins or orbitals brings, so the crystal may be unstable against one.", "The values with spin–orbit coupling rest on a further run, with no atom moved. All the others leave it out.", "The hull is built from a list of measured and predicted phases of these elements, in the same method. Most of those were relaxed by a learned potential and then loosely by DFT, which in a few left the potential's cell as it was.", "A label such as Rb1 counts that element's sites, in the structure's order.", "The formation energy is relative to bcc Rb, rhombohedral Sb, O₂ molecules and solid Br₂.", "Our list of phases has no other structure of this formula, so none was compared.", "The gap in r²SCAN+rVV10 is typically 20 to 30% too narrow, by our tests."], "values": {"formation_energy_eV_per_atom": -1.756, "energy_above_hull_meV_per_atom": 67, "cohesive_energy_eV_per_atom": 3.53, "band_gap_eV": 3.04, "gap_is_direct": false, "least_direct_gap_eV": 3.15, "density_g_per_cm3": 4.0, "volume_Å3_per_atom": 26.73, "magnetic_order": "none", "formation_energy_with_spin_orbit_eV_per_atom": -1.753, "band_gap_with_spin_orbit_eV": 3.02, "least_direct_gap_with_spin_orbit_eV": 3.08, "dimensions_of_bonding": 3, "is_polar": true, "nearest_neighbours_Å": {"Sb–O": 1.89, "Rb–O": 2.8, "Rb–Br": 3.25}, "neighbours": {"Rb1": "2 O at 2.94 Å (174° apart) and 4 Br (2 at 3.26 and 2 at 3.46 Å)", "Rb2": "4 O (3 at 2.80 to 2.96 and 1 at 3.63 Å), 2 Br at 3.25 and 3.43 Å and 1 Rb at 3.54 Å", "Sb": "4 O (2 at 1.89 and 2 at 1.90 Å) [SbO₄ tetrahedron]", "O1": "1 Sb at 1.89 Å and 5 Rb (2 at 2.89, 1 at 2.94 and 2 at 3.63 Å)", "O2": "1 Sb at 1.90 Å and 4 Rb (2 at 2.80 and 2 at 2.96 Å)", "Br": "6 Rb at 3.25 to 3.46 Å"}, "shortest_distances_of_other_pairs_Å": {"Rb–Sb": 3.84}, "lowest_mixture_of_other_formulas": [{"formula": "Rb3SbO4", "space_group": "Pnma", "share_of_atoms": 0.667, "formation_energy_eV_per_atom": -1.742, "structure_is_from": "Alexandria"}, {"formula": "RbBr", "space_group": "Pm-3m", "share_of_atoms": 0.333, "formation_energy_eV_per_atom": -1.985, "structure_is_from": "the Materials Project"}], "energy_above_that_mixture_meV_per_atom": 67}, "structure": {"cell": {"a": 8.904, "b": 10.607, "c": 6.793}, "sites": [["Rb", "2a", 0, 0, 0], ["Rb", "8f", 0.301, 0.1785, 0.3423], ["Sb", "2b", 0.5, 0, 0.8542], ["O", "4c", 0.3302, 0, 0.0224], ["O", "4e", 0.5, 0.1429, 0.6864], ["Br", "4d", 0, 0.1823, 0.6128]], "relaxed_in": "r²SCAN+rVV10", "before_relaxation": {"source": "a calculated one from the Alexandria database", "space_group": "Amm2", "cell": {"a": 9.114, "b": 10.984, "c": 6.997}, "sites": [["Rb", "2a", 0, 0, 0], ["Rb", "8f", 0.3019, 0.1793, 0.3733], ["Sb", "2b", 0.5, 0, 0.8945], ["O", "4c", 0.3319, 0, 0.0618], ["O", "4e", 0.5, 0.1415, 0.7315], ["Br", "4d", 0, 0.194, 0.6374]]}}, "notes_on_the_results": {"notes": ["The RbBr in the mixture lies 3 meV per atom below its usual form, which is in space group Fm-3m (COD 9009737).", "No moments survive from a start with parallel spins.", "The band gap is indirect, from the zone-boundary point k = (0, 1, 0) to Γ. The least direct gap lies at Γ. Here k is in the reciprocal axes of the conventional cell."], "on_the_method": {"known_error": "On compounds with a large volume per atom in our tests, it missed measured formation enthalpies by 0.06 eV per atom and volumes by 1.7% on average. Its competing phases and elements may have used any of our builds. Put on one zero, their energies agreed within 0.13 meV per atom in nine of ten, but about one magnetic run in fifty ended in another state."}}, "run_times": {"relaxation_and_ground_state": ["The learned potential PET-MAD, first guess at the structure, which DFT may not use (12 atoms): 17 s on 4 vCPUs (AMD EPYC).", "r²SCAN+rVV10 single point, 3 runs (12 atoms): from 35 s (32 k-points, spin-polarised) to 76 s (144 k-points) on 4 vCPUs (Intel Xeon), summing to 2.4 min.", "r²SCAN+rVV10 relaxation (12 atoms, 32 k-points, 6 steps): 41 s on 4 vCPUs (Intel Xeon).", "r²SCAN+rVV10 single point with band energies (12 atoms, 32 k-points, bands at 47 k-points): 12 s on 16 vCPUs (Intel Xeon).", "r²SCAN+rVV10 single point with band energies (12 atoms, 32 k-points, bands at 13 k-points): 28 s on 4 vCPUs (Intel Xeon).", "r²SCAN+rVV10+SOC single point with band energies (12 atoms, 24 k-points, bands at 10 k-points): 7 s on 16 vCPUs (AMD EPYC).", "Together these used 21 vCPU-minutes."]}}